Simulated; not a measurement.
{"formula": "KNa3TiO4", "space_group": "P-1", "property": "electric field gradients and quadrupole couplings", "method": {"name": "r²SCAN", "program": "dft", "known_error": "In our tests on 74 crystals, 83 quadrupole couplings of various elements lay typically 10% from the measured ones, and within 25% four times in five, though small ones can be far off."}, "notes": ["The gradients are for atoms at rest. Vzz is the tensor's principal value of largest size. A coupling is the size of eQVzz/h, for the isotope's tabulated quadrupole moment Q (Stone, IAEA, INDC(NDS)-0833, 2021). A site's number counts its element's sites in the structure's order.", "The remaining notes are on the crystal's structure and ground state.", "In a wide-gap oxide of Ti, V, Nb, Ta, Mo or W, the gap in r²SCAN is typically 0 to 15% below the measured edge of absorption, by our tests."], "caution": "Some of these results are doubtful; see the notes after them.", "values": {"sites": {"K1": {"Vzz_1e21_V_per_m2": 2.34, "asymmetry": 0.88, "isotope": "39K", "quadrupole_coupling_size_MHz": 3.41, "highest_NQR_line_MHz": 1.91}, "K2": {"Vzz_1e21_V_per_m2": 2.26, "asymmetry": 0.78, "isotope": "39K", "quadrupole_coupling_size_MHz": 3.3, "highest_NQR_line_MHz": 1.81}, "Na1": {"Vzz_1e21_V_per_m2": 1.72, "asymmetry": 0.41, "Vzz_axis": "at 89° to its shortest bond (to O)", "isotope": "23Na", "quadrupole_coupling_size_MHz": 4.34, "highest_NQR_line_MHz": 2.23}, "Na2": {"Vzz_1e21_V_per_m2": 0.97, "asymmetry": 0.35, "Vzz_axis": "at 83° to its shortest bond (to O)", "isotope": "23Na", "quadrupole_coupling_size_MHz": 2.43, "highest_NQR_line_MHz": 1.24}, "Na3": {"Vzz_1e21_V_per_m2": 1.62, "asymmetry": 0.66, "Vzz_axis": "at 89° to its shortest bond (to O)", "isotope": "23Na", "quadrupole_coupling_size_MHz": 4.08, "highest_NQR_line_MHz": 2.18}, "Na4": {"Vzz_1e21_V_per_m2": 1.11, "asymmetry": 0.22, "Vzz_axis": "towards a neighbouring O", "isotope": "23Na", "quadrupole_coupling_size_MHz": 2.79, "highest_NQR_line_MHz": 1.41}, "Na5": {"Vzz_1e21_V_per_m2": 1.83, "asymmetry": 0.29, "Vzz_axis": "at 85° to its shortest bond (to O)", "isotope": "23Na", "quadrupole_coupling_size_MHz": 4.61, "highest_NQR_line_MHz": 2.34}, "Na6": {"Vzz_1e21_V_per_m2": 1.59, "asymmetry": 0.49, "Vzz_axis": "at 84° to its shortest bond (to O)", "isotope": "23Na", "quadrupole_coupling_size_MHz": 3.99, "highest_NQR_line_MHz": 2.07}, "Ti1": {"Vzz_1e21_V_per_m2": 2.66, "asymmetry": 0.55, "isotope": "49Ti", "quadrupole_coupling_size_MHz": 15.9, "highest_NQR_line_MHz": 3.29}, "Ti2": {"Vzz_1e21_V_per_m2": 2.95, "asymmetry": 0.92, "isotope": "49Ti", "quadrupole_coupling_size_MHz": 17.6, "highest_NQR_line_MHz": 3.43}, "O1": {"Vzz_1e21_V_per_m2": 0.55, "asymmetry": 0.72, "isotope": "17O", "quadrupole_coupling_size_MHz": 0.343, "highest_NQR_line_MHz": 0.095}, "O2": {"Vzz_1e21_V_per_m2": -0.95, "asymmetry": 0.94, "isotope": "17O", "quadrupole_coupling_size_MHz": 0.591, "highest_NQR_line_MHz": 0.158}, "O3": {"Vzz_1e21_V_per_m2": -0.78, "asymmetry": 0.74, "isotope": "17O", "quadrupole_coupling_size_MHz": 0.482, "highest_NQR_line_MHz": 0.133}, "O4": {"Vzz_1e21_V_per_m2": 0.69, "asymmetry": 0.82, "isotope": "17O", "quadrupole_coupling_size_MHz": 0.427, "highest_NQR_line_MHz": 0.116}, "O5": {"Vzz_1e21_V_per_m2": 0.36, "asymmetry": 0.04, "isotope": "17O", "quadrupole_coupling_size_MHz": 0.226, "highest_NQR_line_MHz": 0.068}, "O6": {"Vzz_1e21_V_per_m2": 0.87, "asymmetry": 0.72, "isotope": "17O", "quadrupole_coupling_size_MHz": 0.541, "highest_NQR_line_MHz": 0.15}, "O7": {"Vzz_1e21_V_per_m2": 0.97, "asymmetry": 0.15, "isotope": "17O", "quadrupole_coupling_size_MHz": 0.599, "highest_NQR_line_MHz": 0.179}, "O8": {"Vzz_1e21_V_per_m2": 1.11, "asymmetry": 0.47, "isotope": "17O", "quadrupole_coupling_size_MHz": 0.687, "highest_NQR_line_MHz": 0.198}}}, "structure": {"cell": {"a": 6.384, "b": 8.395, "c": 11.042, "alpha": 82.92, "beta": 76.47, "gamma": 79.51}, "sites": [["K", "2i", 0.0105, 0.1214, 0.1226], ["K", "2i", 0.0466, 0.3729, 0.3589], ["Na", "2i", 0.1857, 0.4421, 0.9007], ["Na", "2i", 0.1925, 0.9493, 0.3938], ["Na", "2i", 0.2047, 0.1708, 0.6419], ["Na", "2i", 0.4381, 0.0409, 0.8772], ["Na", "2i", 0.4588, 0.5707, 0.3759], ["Na", "2i", 0.4939, 0.3297, 0.1064], ["Ti", "2i", 0.1584, 0.7163, 0.147], ["Ti", "2i", 0.4168, 0.7842, 0.6404], ["O", "2i", 0.1216, 0.195, 0.8599], ["O", "2i", 0.1692, 0.7106, 0.311], ["O", "2i", 0.1732, 0.9168, 0.6052], ["O", "2i", 0.1999, 0.5146, 0.0904], ["O", "2i", 0.3138, 0.6222, 0.7511], ["O", "2i", 0.335, 0.8467, 0.0419], ["O", "2i", 0.4032, 0.3182, 0.4908], ["O", "2i", 0.4212, 0.1224, 0.2797]], "relaxed_in": "r²SCAN", "starting_structure": "a guess, made by putting other elements into another crystal's structure, and relaxing or resizing it with learned potentials"}, "ground_state": {"method": "r²SCAN", "program": "dft", "energy_above_hull_meV_per_atom": 5, "magnetic_order": "none"}, "notes_on_the_results": {"notes": ["Where the asymmetry is near 1, Vzz's sign and axis say little."]}, "run_times": {"this_property": ["r²SCAN single point with electric field gradients (36 atoms, 72 k-points): 31 s on 16 vCPUs (Intel Xeon)."]}}